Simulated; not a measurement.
{"formula": "Y3Au3Bi4", "space_group": "I-43d", "property": "point defect", "of": {"defect": "Y on Au's site"}, "method": {"name": "HSE06 supercell at one k-point, with the atoms held where r²SCAN+rVV10 left them after a search in PBEsol, and corrected for its size", "program": "VASP 6.6.1, with our DFT code for the band gap and the permittivities, our DFT code for the step to the valence-band top, and pydefect 0.10.1 for the correction", "known_error": "This sort of defect wasn't checked systematically, but donors' levels deeper than 0.1 eV were 0.3 eV from measured ones on average, and anion vacancies' 0.5 eV. Any check of this hybrid's levels against measurement, here or in the notes, used r²SCAN's step from the supercell's highest filled level to the valence-band top. None was repeated with the hybrid's own step, which is used here. That step is calculated in our DFT code, and is taken to be the same in VASP."}, "notes": ["Charges from +2 to −2 were calculated, in a supercell of 60 atoms whose images lie 10.1 Å apart. There, at one mean-value k-point, away from Γ, VASP relaxed 23 defect structures with PBEsol, and then, with r²SCAN+rVV10, the best at each charge that the defect held. A relaxation stops, often at its first step in the second functional, once it is predicted to gain under 4 meV more in the first or 8 meV in the second, and that gain is counted. One that runs out of steps may have up to 50 meV left. The size correction (after Kumagai and Oba) uses a static permittivity of 38.", "Each charge's spin was chosen at a k-point that splits degenerate levels, and in PBEsol unless another came close there, so a higher one may be the true one. Only the nearest neighbours are listed, so longer bonds may be left out.", "The remaining notes are on the crystal's structure and ground state.", "Without spin–orbit coupling, the gap in r²SCAN+rVV10 of a compound of Pb, Bi or Po can be far wider than the real one, as it is in PbTe and Bi₂Te₃.", "With spin–orbit coupling a gap in r²SCAN+rVV10 is usually too narrow, so it needn't be nearer the real one than the gap without."], "caution": "Some of these results are doubtful; see the notes after them.", "values": {"host_band_gap_eV": 0.74, "stable_charges": [2, 1, 0], "transition_levels": [{"charges": "+2/+1", "above_valence_band_eV": 0.33, "below_conduction_band_eV": 0.42}, {"charges": "+1/0", "above_valence_band_eV": 0.56, "below_conduction_band_eV": 0.18}]}, "structure": {"cell": {"a": 10.061}, "sites": [["Y", "12a", 0.375, 0, 0.25], ["Au", "12b", 0.875, 0, 0.25], ["Bi", "16c", 0.0904, 0.0904, 0.0904]], "relaxed_in": "r²SCAN+rVV10", "starting_structure": "a calculated one from the Alexandria database"}, "ground_state": {"method": "r²SCAN+rVV10", "program": "our DFT code", "energy_above_hull_meV_per_atom": 0, "magnetic_order": "none"}, "notes_on_the_results": {"notes": ["VASP then ran HSE06 on five of the defect's structures and on the perfect cell, with the atoms held. Those are the states that were stable in r²SCAN or might become so, and the hybrid hasn't tested any other charge. The valence-band top is the perfect cell's highest level, moved by HSE06's own step from its k-point to the true top, and the gap of 0.7 eV is HSE06's by our DFT code. These values leave out spin–orbit coupling, which narrows the ground state's gap by 0.18 eV. The step from the perfect cell's highest filled level to the valence-band top is 0.18 eV, by two HSE06 runs in our DFT code on r²SCAN+rVV10's structures: the perfect supercell at its one k-point, and the crystal's own cell on a k-mesh. Having only one k-point shifts that level, usually downwards through the exact exchange, and counting the step from it cancels that error.", "As the Fermi level rises through the gap, the defect's charge goes from +2 to +1, then 0. (+2/+1) lies 0.33 eV above the valence-band top and 0.42 eV below the conduction-band bottom. (+1/0) lies 0.56 eV above the valence-band top and 0.18 eV below the conduction-band bottom. No negative state was found to be stable in the gap (though the crossing (0/−1) lies only 0.08 eV inside the conduction band).", "Counting from the valence-band top, the study from r²SCAN+rVV10's energies, in the same gap, has (+2/+1) at 0.35 eV; (+1/0) at 0.56 eV.", "At a charge of +2, it has 5 Bi at 2.88 to 3.41 Å, 2 Y at 3.21 Å and 2 Au at 3.22 to 3.35 Å, where Au had 4 Bi at 2.85 Å and 4 Y at 3.08 Å (of which 2 Y are now 3.76 to 4.13 Å away), and lies 1.3 Å off the site, and one Bi atom has moved 1.0 Å away from the defect's site. At a charge of +1, with one unpaired electron and 64% of the atoms' spin on two Y, it has 5 Bi at 2.89 to 3.39 Å, 2 Y at 3.13 Å and 2 Au at 3.32 to 3.48 Å, where Au had 4 Bi at 2.85 Å and 4 Y at 3.08 Å (of which 2 Y are now 3.81 to 4.12 Å away), and lies 1.3 Å off the site, and one Bi atom has moved 0.9 Å away from the defect's site. At a charge of 0, with two unpaired electrons and 69% of the atoms' spin on three Y, it has 5 Bi at 2.87 to 3.40 Å, 2 Y at 3.18 Å and 2 Au at 3.30 to 3.41 Å, where Au had 4 Bi at 2.85 Å and 4 Y at 3.08 Å (of which 2 Y are now 3.71 to 4.08 Å away), and lies 1.2 Å off the site, and one Bi atom has moved 1.0 Å away from the defect's site.", "The charge +1 is stable by only 0.12 eV, which is within this method's error, so it may not be stable at all.", "The remaining notes are on the crystal's structure and ground state.", "The ground state's band edges weren't searched for again with spin–orbit coupling, so its gap with that may be too wide."]}, "run_times": {"this_property": ["Our DFT code, r²SCAN single point, 2 runs (20 atoms): 17 s (3×3×3 k-mesh) and 31 s (5×5×5 k-mesh) on 4 vCPUs (AMD EPYC).", "Our DFT code, r²SCAN single point with band energies, 3 runs (20 atoms, 4×4×4 k-mesh): from 13 s (bands at 20 k-points) to 18 s (bands at 19 k-points) on 16 vCPUs (AMD EPYC), summing to 47 s.", "Our DFT code, r²SCAN single point with band energies (20 atoms, 32 k-points, bands at 4 k-points): 23 s on 4 vCPUs (AMD EPYC).", "Our DFT code, HSE06 single point with band energies (20 atoms, 3×3×3 k-mesh, bands at 3 k-points): 2.8 min on 16 vCPUs (AMD EPYC).", "Our DFT code, r²SCAN DFPT Γ-point phonons, permittivity and Born charges with their ground state (20 atoms, 5×5×5 k-mesh, further k-points of its own for the field's response): 4.3 min on 16 vCPUs (AMD EPYC).", "pydefect, finite-size charge corrections, 25 runs: 2 to 4 s each on 4 vCPUs (AMD EPYC), summing to 58 s.", "Our DFT code, HSE06 single point of the perfect supercell for the step to the valence-band top (60 atoms, 1 k-point): 16 s on 16 vCPUs (Intel Xeon).", "Our DFT code, HSE06 single point with band edges for the step to the valence-band top (20 atoms, 64 k-points): 46 s on 16 vCPUs (Intel Xeon).", "Its runs, timed or not, include those on the perfect crystal, and the semilocal search for the defect's structures."]}}